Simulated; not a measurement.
{"formula": "Sc9ZrAl2", "space_group": "P4/mmm", "property": "relaxed structure and formation energy", "method": {"name": "r²SCAN", "program": "dft", "known_error": "On alloys and other crystals with few anions or none in our tests, it missed measured formation enthalpies by 0.05 eV per atom and volumes by 1.5% on average. Its competing phases and elements may have used any of our builds. Put on one zero, their energies agreed within 0.13 meV per atom in nine of ten, but about one magnetic run in fifty ended in another state."}, "notes": ["A learned potential took the relaxation's first steps, and DFT finished it. No distortion of lower symmetry was looked for, except any that an order of spins or orbitals brings, so the crystal may be unstable against one.", "The hull is built from a list of measured and predicted phases of these elements, in the same method. Most of those were relaxed by a learned potential and then loosely by DFT, which in a few left the potential's cell as it was.", "In our tests the cohesive energies of 22 transition metals missed by 0.4 eV per atom on average, and a compound carries its elements' errors in proportion.", "The states at the Fermi level are averaged over about 0.1 eV.", "A label such as Sc1 counts that element's sites, in the structure's order.", "The formation energy is relative to hcp Sc (ferromagnetic in r²SCAN, unlike the real metal; the moments lower that metal by about 40 meV per Sc atom), ω-Zr (lower in r²SCAN than its usual form) and fcc Al.", "Our list of phases has no other structure of this formula, so none was compared.", "r²SCAN can give a metal moments that are too large, or that the real one lacks, and can choose the wrong order."], "structure": {"cell": {"a": 4.496, "c": 13.483}, "sites": [["Sc", "1a", 0, 0, 0], ["Sc", "2e", 0, 0.5, 0.5], ["Sc", "2g", 0, 0, 0.3396], ["Sc", "4i", 0, 0.5, 0.1717], ["Zr", "1c", 0.5, 0.5, 0], ["Al", "2h", 0.5, 0.5, 0.3368]], "relaxed_in": "r²SCAN", "before_relaxation": {"source": "a calculated one from the Alexandria database", "space_group": "P4/mmm", "cell": {"a": 4.454, "c": 13.538}, "sites": [["Sc", "1a", 0, 0, 0], ["Sc", "2e", 0, 0.5, 0.5], ["Sc", "2g", 0, 0, 0.3393], ["Sc", "4i", 0, 0.5, 0.1714], ["Zr", "1c", 0.5, 0.5, 0], ["Al", "2h", 0.5, 0.5, 0.3374]]}}, "values": {"formation_energy_eV_per_atom": -0.141, "energy_above_hull_meV_per_atom": 58, "cohesive_energy_eV_per_atom": 4.23, "band_gap_eV": 0.0, "states_at_fermi_level_per_eV_per_atom": 0.94, "unenhanced_sommerfeld_coefficient_mJ_per_K2_per_mol_of_atoms": 2.23, "density_g_per_cm3": 3.35, "volume_Å3_per_atom": 22.71, "magnetic_order": "antiferromagnetic", "kind_of_order_is_decided_in_this_method": true, "net_moment_μB_per_formula_unit": 0.0, "dimensions_of_bonding": 3, "is_polar": false, "nearest_neighbours_Å": {"Sc–Sc": 3.12, "Sc–Al": 3.15, "Sc–Zr": 3.18}, "neighbours": {"Sc1": "4 Zr at 3.18 Å and 8 Sc at 3.23 Å [cuboctahedron]", "Sc2": "8 Sc (4 at 3.12 and 4 at 3.18 Å) and 4 Al at 3.15 Å [cuboctahedron]", "Sc3": "8 Sc (4 at 3.12 and 4 at 3.19 Å) and 4 Al at 3.18 Å [cuboctahedron]", "Sc4": "2 Al at 3.16 Å, 8 Sc (4 at 3.18, 2 at 3.19 and 2 at 3.23 Å) and 2 Zr at 3.23 Å [cuboctahedron]", "Zr": "12 Sc (4 at 3.18 and 8 at 3.23 Å) [cuboctahedron]", "Al": "12 Sc (4 at 3.15, 4 at 3.16 and 4 at 3.18 Å) [cuboctahedron]"}, "lowest_mixture_of_other_formulas": [{"formula": "Sc3Al", "space_group": "P6_3/mmc", "share_of_atoms": 0.667, "formation_energy_eV_per_atom": -0.295, "structure_is_from": "the Materials Project"}, {"formula": "Sc", "share_of_atoms": 0.24}, {"formula": "ScZr8", "space_group": "P6/mmm", "share_of_atoms": 0.094, "formation_energy_eV_per_atom": -0.02, "structure_is_by_analogy": true}], "energy_above_that_mixture_meV_per_atom": 58}, "notes_on_the_results": {"notes": ["The relaxed crystal is itself among the listed phases, one from Alexandria."]}, "run_times": {"relaxation_and_ground_state": ["The learned potential PET-MAD, first guess at the structure, which DFT may not use (12 atoms): 25 s on 4 vCPUs (Intel Xeon).", "r²SCAN single point, 45 runs (12 atoms): from 10 s (144 k-points, light settings) to 2.1 min (144 k-points, spin-polarised, light settings) on 4 vCPUs, summing to 40 min.", "r²SCAN single point, 7 runs (spin-polarised): from 22 s to 73 s (both of those: 24 atoms, 72 k-points, light settings) on 16 vCPUs (AMD EPYC), summing to 3.6 min.", "r²SCAN relaxation (12 atoms, 144 k-points, spin-polarised, 6 steps): 31 s on 16 vCPUs (AMD EPYC).", "r²SCAN single point, 2 runs (12 atoms, 144 k-points, spin-polarised, light settings): 2.0 to 2.6 min each on 4 vCPUs (AMD EPYC).", "r²SCAN single point, 7 runs (24 atoms, 72 k-points, spin-polarised, light settings): 80 s to 7.1 min each on 16 vCPUs (AMD EPYC), summing to 32 min.", "r²SCAN single point with band energies (12 atoms, 324 k-points, bands at 103 k-points, spin-polarised): 30 s on 16 vCPUs (AMD EPYC).", "Together these used 13 vCPU-hours."]}}